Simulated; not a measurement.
{"title": "SiF₂ leaving (*Si)₂SiF₂, on Si(100)-(2×1), with one H on each dimer atom (after 1 HF)", "sort": "desorption of a product", "process": "chemical etching, by neutral molecules or atoms in a vacuum, with no ions, light or solvent", "equation": "(*Si)₂SiF₂ → the surface without it + SiF₂(g)", "notation": "A star marks an atom that is bound to the rest of the solid, a dot a dangling bond, and (g) one molecule or atom in the gas.", "surface": "Si(100)-(2×1), with one H on each dimer atom. On the reacting Si atom, F took the place of H. The surface had already been through (*Si)₂(*SiH)SiF + HF(g) → (*Si)₂SiF₂ + *SiH₂. Each earlier step gave the lowest such product that a search found, whatever its barrier.", "series": [{"series": "A surface atom desorbs with its end groups (the atom's end groups: F₂; the atom's bonds to the solid: 2; the earlier steps: 1 × HF; what leaves with it: F₂)", "what_changes": "the surface and its site", "here": "Si(100)-(2×1), with one H on each dimer atom; site 1; (*Si)₂SiF₂"}, {"series": "A surface atom desorbs with its end groups (the surface: Si(100)-(2×1), with one H on each dimer atom; the site: 1; the atom's end groups: X₂; the atom's bonds to the solid: 2; the earlier steps: 1 × HX; what leaves with it: X₂)", "what_changes": "the halogen X", "here": "F"}], "method": {"slab": "The slab was cut from the bulk crystal, with 7 atomic layers and an H-capped back. The lowest 2 layers and their H are held. For this record DFT relaxed all but the 32 held atoms of the slab's 82 (Si₅₆H₂₄F₂), in a periodic cell of 10.87 by 10.87 Å at 90° (1.18 nm²) that is 25 Å high.", "dft": "Plane-wave PAW DFT, with a cutoff of 570 eV (around which the plane waves fade out), a 2×2 mesh of k-points shifted from Γ by 0.5 and 0.5 of a step, Gaussian smearing of 0.01 eV and a dipole correction. Each gas is one molecule in a box, at the same cutoff. Structures were converged on r²SCAN+rVV10's own forces, to 0.03 eV/Å unless a doubt says otherwise, by our optimiser, in which a learned potential only chooses the next point. Each energy is then a single point with a search for lower electronic states, magnetic ones included. The values in HSE06-D3(BJ), rev-vdW-DF2 and RPBE are such single points on r²SCAN+rVV10's structures, and not those methods' own minima or saddles. RPBE has no dispersion term, so can put a state that dispersion binds, as it does a large adsorbed molecule, far too high.", "search": "Paths were searched with the potential PET-MAD (PET-MAD-S 1.6, learned from r²SCAN without spin), with D3(BJ) added. From 2 choices of reacting atoms it relaxed 240 poses with the bonds half made, tried to climb from 4 of them to saddles, and drove the bonds from 30 other starts, and found 30 paths, repeats included. The choices were of these sorts: directly; with its two neighbours drawn together. 2 of the lowest paths were then tried in DFT. A path, or another reaction altogether, may exist. Beside those counts, a second search from 23 new starts, with another learned potential, offered DFT no further path. The lowest product was also sought by a second search, from new starts.", "zero_point_terms": "They are harmonic, from the vibrations of 13 atoms at and around the reacting bonds, with all the others held."}, "known_errors": ["Against seven measured activation energies of eliminations from silanes, halodisilanes and germanes in the gas, r²SCAN+rVV10 with zero-point terms was off by 0.18 eV on average (8%), and missed our mark on the changes between like reactions (0.28 eV off, or about 100% of their mean size). On those molecules ωB97M-V (7%) and CCSD(T) (5%) met our marks. Taking SiF₂, SiCl₂, GeCl₂ or GeBr₂ out of a whole dimer on a perfect (100) terrace needed about twice the energy that their measured desorption temperatures imply (2.1 eV or 93% more, for an assumed prefactor of 10¹⁴ per second), which missed our mark, so a real face probably loses them by another route.", "In a random 44 steps with a whole barrier, a harder search from another seed moved that by a mean 0.04 eV (3%), and lowered no highest saddle by over 0.05 eV, but in two it found only a barrier 0.3 or 0.5 eV (5 or 48%) higher. Of eight with a partial or stray path, it lowered one by 1.05 eV (75% of those barriers' mean). Of 11 with no barrier, it gave a saddle in one. ", "Energies are electronic ones, extrapolated to no smearing, with no zero-point, thermal or entropy terms and no spin–orbit coupling. They hold for this slab and coverage, and the slab's size wasn't varied for this case.", "A surface that earlier steps prepared may not be in its lowest form. "], "doubts": ["This is the flat monohydride, whereas a wafer that was last cleaned in HF is rougher and richer in H."], "reacting_bonds": {"mechanism_searched": "The reacting Si atom and its F₂ are drawn away from every atom that holds them.", "where_the_product's_search_began": "directly", "bonds_to_break": ["Si49–Si41", "Si49–Si48"]}, "outcome": "No path for this step was found, so the barrier is unknown. The search ended thus: “The path has a hump, beyond which no minimum was found.” The product is the lowest that a separate search with the potential found, relaxed by DFT.", "values": [{"quantity": "barrier", "definition": "No path was found.", "eV": null}, {"quantity": "reaction energy", "definition": "The energy of the products apart less that of the surface before the step. It's negative where the step releases energy. The surface after is the lowest of 2 relaxed forms.", "eV": {"r²SCAN+rVV10": 3.56, "HSE06-D3(BJ)": 3.59, "rev-vdW-DF2": 2.97, "RPBE": 2.39}, "agreement": "The slab's 3 methods with dispersion agree on the sign, and span 0.62 eV, or 17% of r²SCAN+rVV10's value. RPBE, without dispersion, has the same sign as r²SCAN+rVV10.", "zero_point_term_to_add_eV": {"r²SCAN+rVV10": -0.11}}], "states": {"about": "All of these are r²SCAN+rVV10's, unless a key names another method. An atom's number is its place in the cell, and a bonded neighbour is any atom within about 1.3 times the sum of the covalent radii, which at a saddle can be a mere contact. Energies count from the surface before the step, with any arriving gas far away. Stiff vibrations are the harmonic ones above 1300 cm⁻¹, of the atoms around the reacting bonds alone. Bader's charges are left out where their basins were doubtful, and on a slab with covalent bonds between like atoms, where their signs can mislead. Löwdin's are on another scale, and are too positive by the electrons that their orbitals miss, as their mean shows. A slab's gap and edges are those of the whole thin slab at its k-points, surface states and underside included, so they aren't the material's own. Those points omit Γ, so they can overstate even the slab's gap, and serve only to compare states. Where a molecule has no bound empty level, its LUMO is a state of its box. The dipole is the whole cell's, and is positive where its positive end is on top.", "in_order": [{"state": "the surface before the step", "is": "a minimum", "energy_eV": 0.0, "lengths_Å": {"Si49–Si41": 2.34, "Si49–Si48": 2.34}, "stiff_vibrations_per_cm": [2166, 2167], "bonded_neighbours_Å": {"Si41": "Si49 2.34, Si37 2.35, Si50 2.36, Si34 2.37", "Si48": "Si49 2.34, Si36 2.35, Si56 2.36, Si33 2.37", "Si49": "F81 1.60, F80 1.61, Si48 2.34, Si41 2.34"}, "loewdin_charges_e": {"Si41": -0.07, "Si48": -0.07, "Si49": 1.23, "mean of all atoms": 0.04}, "gap_eV": {"r²SCAN+rVV10": 1.71, "HSE06-D3(BJ)": 2.15}, "band_edges_from_the_vacuum_eV": {"r²SCAN+rVV10": {"highest_filled": -5.43, "lowest_empty": -3.72}, "HSE06-D3(BJ)": {"highest_filled": -5.69, "lowest_empty": -3.54}}, "dipole_e_Å": -0.1}, {"state": "the surface after the step", "is": "a minimum", "stiff_vibrations_per_cm": [2152, 2154], "bonded_neighbours_Å": {"Si41": "Si37 2.35, Si34 2.38, Si50 2.46", "Si48": "Si36 2.35, Si33 2.38, Si56 2.46"}, "loewdin_charges_e": {"Si41": 0.01, "Si48": 0.01, "mean of all atoms": 0.04}, "gap_eV": {"r²SCAN+rVV10": 1.02, "HSE06-D3(BJ)": 1.4}, "band_edges_from_the_vacuum_eV": {"r²SCAN+rVV10": {"highest_filled": -5.35, "lowest_empty": -4.32}, "HSE06-D3(BJ)": {"highest_filled": -5.57, "lowest_empty": -4.17}}, "dipole_e_Å": 0.01}, {"state": "the leaving gas", "is": "a molecule of SiF₂", "bonded_neighbours_Å": {"Si49": "F80 1.60, F81 1.60"}, "loewdin_charges_e": {"Si49": 1.11, "mean of all atoms": 0.06}, "homo_lumo_gap_eV": {"r²SCAN+rVV10": 4.47, "HSE06-D3(BJ)": 5.39}}]}, "structures": {"about": "Positions in Å of the reacting groups and the atoms that hold them, with the vacuum along +z. The minima and saddles are r²SCAN+rVV10's. The slab is periodic in its plane, so two bonded atoms may be printed a cell apart.", "the surface before the step": "Si33 -0.04 5.44 12.45; Si34 2.72 8.19 12.45; Si36 2.76 2.75 12.30; Si37 5.40 5.39 12.30; Si41 4.15 6.78 13.72; Si48 1.37 4.01 13.72; Si49 2.64 5.51 14.99; Si50 5.95 7.66 14.96; Si56 0.50 2.20 14.96; F80 1.61 6.55 15.66; F81 3.34 4.82 16.24", "the surface after the step": "Si33 0.02 5.47 12.48; Si34 2.68 8.14 12.48; Si36 2.78 2.79 12.26; Si37 5.37 5.37 12.26; Si41 3.88 6.48 13.70; Si48 1.68 4.27 13.70; Si50 5.76 7.50 14.92; Si56 0.66 2.39 14.92"}, "run_times": ["r²SCAN+rVV10 relaxation, with the learned potential PET-MAD choosing the steps, 7 runs (79 to 82 atoms): 23 to 88 s each on 16 vCPUs (AMD EPYC).", "r²SCAN+rVV10 single point, with a search for lower electronic states, 8 runs (79 to 82 atoms): 44 to 156 s each on 16 vCPUs (AMD EPYC).", "search for the lowest product with the learned potential PET-MAD and D3(BJ), 2 runs (82 atoms): 111 to 173 s each on 16 vCPUs (AMD EPYC, Intel Xeon).", "r²SCAN+rVV10 relaxation of a molecule in the DFT code, with the learned potential PET-MAD choosing the steps, 2 runs (2 to 3 atoms): 11 to 18 s each on 8 vCPUs (AMD EPYC).", "r²SCAN+rVV10 single point of a molecule in the DFT code, with a search for lower electronic states, 2 runs (2 to 3 atoms): 17 to 27 s each on 8 vCPUs (AMD EPYC).", "relaxations with the learned potential PET-MAD and D3(BJ) (82 atoms): 130 s on 8 vCPUs (AMD EPYC).", "search for the step's paths with the learned potential PET-MAD and D3(BJ), 2 runs (82 atoms): 301 to 677 s each on 16 vCPUs (AMD EPYC).", "starts for a second search with the learned potential PET-MAD and D3(BJ), 2 runs (82 atoms): 109 to 187 s each on 8 vCPUs (AMD EPYC).", "searches for saddles and their ends with a learned potential, and not DFT, 2 runs (82 atoms): 28 to 36 s each on one shared H100.", "r²SCAN+rVV10 search for saddles and their ends in the DFT code, with the learned potential PET-MAD choosing the steps, 2 runs (82 atoms): 2,431 to 2,450 s each on 16 vCPUs (AMD EPYC).", "first guesses at the step's saddles with the learned potential PET-MAD and D3(BJ) (82 atoms): 189 s on 16 vCPUs (AMD EPYC).", "relaxations with a learned potential, and not DFT (79 atoms): 6 s on one shared H100.", "checks of the proposed structures with the learned potential PET-MAD and D3(BJ) (82 atoms): 17 s on 8 vCPUs (AMD EPYC).", "rev-vdW-DF2 single point of a molecule in the DFT code, with a search for lower electronic states (3 atoms): 16 s on 8 vCPUs (AMD EPYC).", "RPBE single point of a molecule in the DFT code, with a search for lower electronic states (3 atoms): 10 s on 8 vCPUs (AMD EPYC).", "HSE06-D3(BJ) single point of a molecule in the DFT code, with a search for lower electronic states (3 atoms): 16 s on 8 vCPUs (AMD EPYC).", "rev-vdW-DF2 single point, with a search for lower electronic states, 2 runs (79 to 82 atoms): 33 to 81 s each on 16 vCPUs (AMD EPYC).", "RPBE single point, with a search for lower electronic states, 2 runs (79 to 82 atoms): 25 to 48 s each on 16 vCPUs (AMD EPYC).", "HSE06-D3(BJ) single point, with a search for lower electronic states, 2 runs (79 to 82 atoms): 17 to 19 s each on one H200.", "r²SCAN+rVV10 force constants by finite differences in the DFT code, 2 runs (79 to 82 atoms): 308 to 498 s each on 16 vCPUs (AMD EPYC).", "r²SCAN+rVV10 force constants by finite differences in the DFT code (3 atoms): 66 s on 8 vCPUs (AMD EPYC)."]}